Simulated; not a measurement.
{"formula": "SrPb2CdF8", "space_group": "Pmmm", "property": "effective masses", "method": {"name": "r²SCAN without spin–orbit coupling or phonons, as the bare bands' conductivity masses, averaged over each edge's carriers at 300 K", "program": "The DFT code and BoltzTraP2 26.3.1", "known_error": "Without spin–orbit coupling, masses in compounds of Tl, Pb, Bi, Po or At can be far off, and in our tests on two lead chalcogenides were about four times the measured ones or more."}, "notes": ["A carrier's mass is the harmonic mean over directions.", "The distance to the next band is the least at one k-point, among the states within 0.1 eV of the edge.", "Spin–orbit coupling on its heavy atoms can change the masses markedly.", "Coordinates of k are in the reciprocal axes of the conventional cell.", "The remaining notes are on the crystal's structure and ground state.", "Without spin–orbit coupling, the gap in r²SCAN of a halide of Tl or Pb is typically about 10% too narrow.", "With spin–orbit coupling a gap in r²SCAN is usually too narrow, so it needn't be nearer the real one than the gap without."], "caution": "Some of these results are doubtful; see the notes after them.", "values": {"electron_mass_mₑ": 0.57, "electron_masses_by_direction_mₑ": {"along a": 0.53, "along b": 0.56, "along c": 0.62}, "electron_density_of_states_mass_mₑ": 0.56, "effective_density_of_conduction_states_at_300_K_per_cm3": 1e+19, "conduction_bottom_at": "zone-boundary point k = (0, 0.5, 0)", "distance_to_the_next_conduction_band_eV": 1.22, "hole_mass_mₑ": 3.0, "hole_masses_by_direction_mₑ": {"along b": 1.8, "along c": 3.8, "along a": 5.2}, "hole_density_of_states_mass_mₑ": 5.0, "effective_density_of_valence_states_at_300_K_per_cm3": 2.8e+20, "valence_top_at": "zone-boundary point k = (0.5, 0.5, 0.5)", "distance_to_the_next_valence_band_eV": 0.03}, "structure": {"cell": {"a": 4.066, "b": 5.795, "c": 8.081}, "sites": [["Sr", "1a", 0, 0, 0], ["Pb", "2t", 0.5, 0.5, 0.2591], ["Cd", "1c", 0, 0, 0.5], ["F", "2o", 0.5, 0.2462, 0], ["F", "2p", 0.5, 0.228, 0.5], ["F", "4u", 0, 0.2362, 0.2644]], "relaxed_in": "r²SCAN", "starting_structure": "a calculated one from the Alexandria database"}, "ground_state": {"method": "r²SCAN", "program": "dft", "energy_above_hull_meV_per_atom": 13, "magnetic_order": "none"}, "notes_on_the_results": {"notes": ["The valence band comes within 0.02 eV of its top at the zone-boundary point k = (0, 0.5, 0) too.", "HSE06 puts a band edge in another valley, so the masses may differ from these."]}, "run_times": {"this_property": ["r²SCAN single point with band energies (12 atoms, 48 k-points, bands at 60 k-points): 11 s on 4 vCPUs (Intel Xeon).", "r²SCAN single point with band energies, 4 runs (12 atoms, 48 k-points): from 12 s (bands at 275 k-points) to 21 s (bands at 320 k-points) on 16 vCPUs, summing to 59 s.", "BoltzTraP2, band interpolation and Boltzmann transport (12 atoms, 3 bands, 516 irreducible k-points): 4 s on 4 vCPUs (AMD EPYC).", "Together these used 17 vCPU-minutes."]}}